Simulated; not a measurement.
{"series": "Metals through monolayer h-BN with a single B vacancy", "what_changes": "the metal", "about": "These values are gathered from the members' own records, and the series may have further members that aren't given here. A pair of members is compared in the methods that have both. The methods disagree on it if two put it in opposite orders, each by more than any stated margin, and it's otherwise too close to tell if one is within that margin. Signs are counted likewise. A percentage is null where the mean size is within the margin. Agreement between methods doesn't show that they're right.", "quantities": [{"quantity": "the barrier for one neutral atom to pass through, from where it lands on the upper face (0 where it falls into the opening; a low one can hide a deep trap, as it leaves out the energy to get away), in eV", "methods_and_checks": ["Plane-wave PAW DFT in our DFT code, on a neutral, free-standing sheet. r²SCAN+rVV10 (in TaS₂ and NbS₂, rev-vdW-DF2) relaxed the minima and paths, which the learned potential PET-MAD-S 1.6 proposed, and the other functionals are single points at its structures. The barriers are unchecked, as we found no measured one for a metal's passage through a known opening. Against related measurements, mostly on supported sheets or bulk crystals, r²SCAN+rVV10 missed two of our marks. Taking a top under the free atom's energy plus 0.3 eV as passable, it gave 4 of 5 reported outcomes (3 of them inferred with DFT's help), but not the only one that was blocked, Au at bilayer silica. For K on graphene it gave a binding 46% (0.46 eV) stronger, and a height just over 7% lower, than those on graphite, against marks of 25% and 7%. It met our marks on 6 bond lengths in graphene's holes (1.2% off on average; 4 are EXAFS fits of N-doped carbon powders) and on adatoms' sites and magnetism (5 of 6 right, but not Co's site). The search can miss a lower path or minimum. A second one, with other random starts and twice the effort, moved 5 of 58 random cases' barriers by over 0.1 eV: one down by 0.4 eV (53%), and four up by 8 to 14%. Another learned potential led DFT to a barrier over 0.1 eV lower in 2 of 27 (by 4 to 5%), and to such a deeper minimum in 1 of 28 (by 7% of its binding). Cells about twice as large moved 10 barriers by 0.05 eV on average (1.5% of their mean, but 45% of the smallest), and their binding energies by up to 7%, though the cases that depend most on the k-mesh weren't among them. In 4 cases VASP, on the same structures, differed by up to 0.02 eV in the barrier (at most 8%) and up to 0.13 eV in the binding energy (29% of that one)."], "members": [{"member": "Li", "note": "In r²SCAN+rVV10 the opening holds the atom 5.0 eV more tightly than the perfect sheet does, so getting away costs more than passing.", "r²SCAN+rVV10": 1.63, "HSE06+rVV10": 1.7, "rev-vdW-DF2": 1.51, "RPBE": 1.45}, {"member": "Na", "note": "In r²SCAN+rVV10 the opening holds the atom 4.0 eV more tightly than the perfect sheet does, so getting away costs more than passing.", "r²SCAN+rVV10": 3.16, "HSE06+rVV10": 3.31, "rev-vdW-DF2": 3.02, "RPBE": 2.94}, {"member": "Mg", "note": "In r²SCAN+rVV10 the opening holds the atom 6.0 eV more tightly than the perfect sheet does, so getting away costs more than passing.", "r²SCAN+rVV10": 1.27, "HSE06+rVV10": 1.35, "rev-vdW-DF2": 1.27, "RPBE": 1.28}, {"member": "Al", "note": "In r²SCAN+rVV10 the opening holds the atom 10.8 eV more tightly than the perfect sheet does, so getting away costs more than passing.", "r²SCAN+rVV10": 0.33, "HSE06+rVV10": 0.28, "rev-vdW-DF2": 0.43, "RPBE": 0.55}, {"member": "K", "r²SCAN+rVV10": 5.72, "HSE06+rVV10": 5.82, "rev-vdW-DF2": 5.43, "RPBE": 5.44}, {"member": "Ca", "note": "In r²SCAN+rVV10 the opening holds the atom 7.1 eV more tightly than the perfect sheet does, so getting away costs more than passing.", "r²SCAN+rVV10": 3.35, "HSE06+rVV10": 3.49, "rev-vdW-DF2": 3.21, "RPBE": 3.16}, {"member": "Sc", "note": "In r²SCAN+rVV10 the opening holds the atom 11.1 eV more tightly than the perfect sheet does, so getting away costs more than passing.", "r²SCAN+rVV10": 2.14, "HSE06+rVV10": 2.1, "rev-vdW-DF2": 2.17, "RPBE": 2.08}, {"member": "Ti", "note": "In r²SCAN+rVV10 the opening holds the atom 10.6 eV more tightly than the perfect sheet does, so getting away costs more than passing.", "r²SCAN+rVV10": 1.28, "HSE06+rVV10": 1.27, "rev-vdW-DF2": 1.23, "RPBE": 1.19}, {"member": "V", "note": "In r²SCAN+rVV10 the opening holds the atom 9.8 eV more tightly than the perfect sheet does, so getting away costs more than passing.", "r²SCAN+rVV10": 1.22, "HSE06+rVV10": 1.2, "rev-vdW-DF2": 1.18, "RPBE": 1.25}, {"member": "Cr", "note": "In r²SCAN+rVV10 the opening holds the atom 8.9 eV more tightly than the perfect sheet does, so getting away costs more than passing.", "r²SCAN+rVV10": 1.65, "HSE06+rVV10": 1.57, "rev-vdW-DF2": 1.43, "RPBE": 1.45}, {"member": "Mn", "note": "In r²SCAN+rVV10 the opening holds the atom 7.9 eV more tightly than the perfect sheet does, so getting away costs more than passing.", "r²SCAN+rVV10": 0.66, "HSE06+rVV10": 0.62, "rev-vdW-DF2": 0.75, "RPBE": 0.74}, {"member": "Fe", "note": "In r²SCAN+rVV10 the opening holds the atom 8.4 eV more tightly than the perfect sheet does, so getting away costs more than passing.", "r²SCAN+rVV10": 1.01, "HSE06+rVV10": 0.96, "rev-vdW-DF2": 0.96, "RPBE": 1.05}, {"member": "Co", "note": "In r²SCAN+rVV10 the cell's moment is 0 μB at the upper landing and 2 at the top, so the barrier assumes that the spin changes freely on the way. In r²SCAN+rVV10 the opening holds the atom 7.8 eV more tightly than the perfect sheet does, so getting away costs more than passing.", "r²SCAN+rVV10": 0.96, "HSE06+rVV10": 0.95, "rev-vdW-DF2": 1.23, "RPBE": 1.15}, {"member": "Ni", "note": "In r²SCAN+rVV10 the opening holds the atom 7.4 eV more tightly than the perfect sheet does, so getting away costs more than passing.", "r²SCAN+rVV10": 0.83, "HSE06+rVV10": 0.86, "rev-vdW-DF2": 0.86, "RPBE": 0.88}, {"member": "Cu", "note": "In r²SCAN+rVV10 the cell's moment is 2 μB at the upper landing and 0 at the top, so the barrier assumes that the spin changes freely on the way. In r²SCAN+rVV10 the opening holds the atom 6.0 eV more tightly than the perfect sheet does, so getting away costs more than passing.", "r²SCAN+rVV10": 0.66, "HSE06+rVV10": 0.72, "rev-vdW-DF2": 0.51, "RPBE": 0.57}, {"member": "Zn", "note": "In r²SCAN+rVV10 the opening holds the atom 4.7 eV more tightly than the perfect sheet does, so getting away costs more than passing.", "r²SCAN+rVV10": 0.6, "HSE06+rVV10": 0.65, "rev-vdW-DF2": 0.73, "RPBE": 0.82}, {"member": "Ga", "note": "In r²SCAN+rVV10 the opening holds the atom 8.4 eV more tightly than the perfect sheet does, so getting away costs more than passing.", "r²SCAN+rVV10": 0.44, "HSE06+rVV10": 0.38, "rev-vdW-DF2": 0.57, "RPBE": 0.72}, {"member": "Sr", "note": "In r²SCAN+rVV10 the opening holds the atom 6.7 eV more tightly than the perfect sheet does, so getting away costs more than passing.", "r²SCAN+rVV10": 4.69, "HSE06+rVV10": 4.79, "rev-vdW-DF2": 4.49, "RPBE": 4.43}, {"member": "Y", "note": "In r²SCAN+rVV10 the opening holds the atom 10.9 eV more tightly than the perfect sheet does, so getting away costs more than passing.", "r²SCAN+rVV10": 3.36, "HSE06+rVV10": 3.33, "rev-vdW-DF2": 3.37, "RPBE": 3.25}, {"member": "Zr", "note": "In r²SCAN+rVV10 the opening holds the atom 10.9 eV more tightly than the perfect sheet does, so getting away costs more than passing.", "r²SCAN+rVV10": 2.15, "HSE06+rVV10": 2.13, "rev-vdW-DF2": 2.1, "RPBE": 2.16}, {"member": "Nb", "note": "In r²SCAN+rVV10 the cell's moment is 2 μB at the upper landing and 0 at the top, so the barrier assumes that the spin changes freely on the way. In r²SCAN+rVV10 the opening holds the atom 9.8 eV more tightly than the perfect sheet does, so getting away costs more than passing.", "r²SCAN+rVV10": 1.54, "HSE06+rVV10": 1.5, "rev-vdW-DF2": 1.32, "RPBE": 1.59}, {"member": "Mo", "note": "In r²SCAN+rVV10 the opening holds the atom 9.0 eV more tightly than the perfect sheet does, so getting away costs more than passing.", "r²SCAN+rVV10": 2.22, "HSE06+rVV10": 2.19, "rev-vdW-DF2": 2.09, "RPBE": 2.12}, {"member": "Ru", "note": "In r²SCAN+rVV10 the opening holds the atom 7.9 eV more tightly than the perfect sheet does, so getting away costs more than passing.", "r²SCAN+rVV10": 2.02, "HSE06+rVV10": 2.15, "rev-vdW-DF2": 2.0, "RPBE": 2.18}, {"member": "Rh", "note": "In r²SCAN+rVV10 the opening holds the atom 7.5 eV more tightly than the perfect sheet does, so getting away costs more than passing.", "r²SCAN+rVV10": 2.57, "HSE06+rVV10": 2.69, "rev-vdW-DF2": 2.48, "RPBE": 2.64}, {"member": "Pd", "note": "In r²SCAN+rVV10 the opening holds the atom 4.6 eV more tightly than the perfect sheet does, so getting away costs more than passing.", "r²SCAN+rVV10": 1.57, "HSE06+rVV10": 1.65, "rev-vdW-DF2": 1.55, "RPBE": 1.65}, {"member": "Ag", "note": "In r²SCAN+rVV10 the cell's moment is 2 μB at the upper landing and 0 at the top, so the barrier assumes that the spin changes freely on the way. In r²SCAN+rVV10 the opening holds the atom 3.5 eV more tightly than the perfect sheet does, so getting away costs more than passing.", "r²SCAN+rVV10": 1.3, "HSE06+rVV10": 1.39, "rev-vdW-DF2": 1.17, "RPBE": 1.29}, {"member": "Cd", "note": "In r²SCAN+rVV10 the opening holds the atom 2.7 eV more tightly than the perfect sheet does, so getting away costs more than passing.", "r²SCAN+rVV10": 1.62, "HSE06+rVV10": 1.65, "rev-vdW-DF2": 1.71, "RPBE": 1.83}, {"member": "In", "note": "In r²SCAN+rVV10 the opening holds the atom 5.6 eV more tightly than the perfect sheet does, so getting away costs more than passing.", "r²SCAN+rVV10": 1.19, "HSE06+rVV10": 1.13, "rev-vdW-DF2": 1.35, "RPBE": 1.46}, {"member": "Sn", "note": "In r²SCAN+rVV10 the opening holds the atom 7.0 eV more tightly than the perfect sheet does, so getting away costs more than passing. The highest band stopped early, with forces of up to 0.09 eV/Å, though its top had settled.", "r²SCAN+rVV10": 3.82, "HSE06+rVV10": 3.74, "rev-vdW-DF2": 3.74, "RPBE": 3.7}, {"member": "Sb", "note": "In r²SCAN+rVV10 the opening holds the atom 8.0 eV more tightly than the perfect sheet does, so getting away costs more than passing. The top is a crossing of two electronic states, and not a smooth saddle. Other functionals would put that crossing elsewhere, so their single points there are probably too low.", "r²SCAN+rVV10": 6.55, "HSE06+rVV10": 6.55, "rev-vdW-DF2": 6.22, "RPBE": 6.15}, {"member": "Cs", "r²SCAN+rVV10": 8.1, "HSE06+rVV10": 8.25, "rev-vdW-DF2": 7.62, "RPBE": 7.28}, {"member": "Hf", "note": "In r²SCAN+rVV10 the opening holds the atom 11.9 eV more tightly than the perfect sheet does, so getting away costs more than passing.", "r²SCAN+rVV10": 2.18, "HSE06+rVV10": 2.27, "rev-vdW-DF2": 2.12, "RPBE": 2.06}, {"member": "Ta", "note": "In r²SCAN+rVV10 the cell's moment is 2 μB at the upper landing and 0 at the top, so the barrier assumes that the spin changes freely on the way. In r²SCAN+rVV10 the opening holds the atom 11.1 eV more tightly than the perfect sheet does, so getting away costs more than passing.", "r²SCAN+rVV10": 1.22, "HSE06+rVV10": 1.21, "rev-vdW-DF2": 1.16, "RPBE": 1.47}, {"member": "W", "note": "In r²SCAN+rVV10 the cell's moment is 3 μB at the upper landing and 1 at the top, so the barrier assumes that the spin changes freely on the way. In r²SCAN+rVV10 the opening holds the atom 10.1 eV more tightly than the perfect sheet does, so getting away costs more than passing.", "r²SCAN+rVV10": 1.48, "HSE06+rVV10": 1.48, "rev-vdW-DF2": 1.24, "RPBE": 1.54}, {"member": "Re", "note": "In r²SCAN+rVV10 the opening holds the atom 8.8 eV more tightly than the perfect sheet does, so getting away costs more than passing.", "r²SCAN+rVV10": 1.12, "HSE06+rVV10": 1.15, "rev-vdW-DF2": 1.11, "RPBE": 1.31}, {"member": "Ir", "note": "In r²SCAN+rVV10 the opening holds the atom 8.2 eV more tightly than the perfect sheet does, so getting away costs more than passing.", "r²SCAN+rVV10": 2.18, "HSE06+rVV10": 2.3, "rev-vdW-DF2": 2.12, "RPBE": 2.23}, {"member": "Pt", "note": "In r²SCAN+rVV10 the opening holds the atom 5.4 eV more tightly than the perfect sheet does, so getting away costs more than passing.", "r²SCAN+rVV10": 1.33, "HSE06+rVV10": 1.38, "rev-vdW-DF2": 1.35, "RPBE": 1.45}, {"member": "Au", "note": "In r²SCAN+rVV10 the cell's moment is 2 μB at the upper landing and 0 at the top, so the barrier assumes that the spin changes freely on the way. In r²SCAN+rVV10 the opening holds the atom 3.4 eV more tightly than the perfect sheet does, so getting away costs more than passing.", "r²SCAN+rVV10": 0.85, "HSE06+rVV10": 0.83, "rev-vdW-DF2": 0.75, "RPBE": 0.85}, {"member": "Pb", "note": "In r²SCAN+rVV10 the opening holds the atom 5.8 eV more tightly than the perfect sheet does, so getting away costs more than passing.", "r²SCAN+rVV10": 4.7, "HSE06+rVV10": 4.47, "rev-vdW-DF2": 4.57, "RPBE": 4.47}, {"member": "Bi", "note": "In r²SCAN+rVV10 the cell's moment is 0 μB at the upper landing and 2 at the top, so the barrier assumes that the spin changes freely on the way. The program couldn't confirm that the top is a first-order saddle. At the top an electronic state lies 0.05 eV under the one that the band followed. Its energy is given, though the structure isn't that state's own saddle.", "r²SCAN+rVV10": 6.94, "HSE06+rVV10": 7.06, "rev-vdW-DF2": 6.65, "RPBE": 6.5}], "agreement": {"margin": 0.1, "all methods": {"on_each_member's_sign": {"agree": 40, "disagree": 0}, "on_each_pair's_order": {"agree": 682, "disagree": 14, "too_close_to_tell": 84}}, "HSE06+rVV10 against r²SCAN+rVV10": {"on_each_member's_sign": {"agree": 40, "disagree": 0}, "on_each_pair's_order": {"agree": 721, "disagree": 0, "too_close_to_tell": 59}, "mean_difference": 0.0227, "mean_absolute_difference_as_percent_of_the_mean_size": 2.9, "mean_absolute_difference_in_changes_between_members_as_percent_of_their_mean_size": 4.8}, "rev-vdW-DF2 against r²SCAN+rVV10": {"on_each_member's_sign": {"agree": 40, "disagree": 0}, "on_each_pair's_order": {"agree": 701, "disagree": 4, "too_close_to_tell": 75}, "mean_difference": -0.071, "mean_absolute_difference_as_percent_of_the_mean_size": 5.4, "mean_absolute_difference_in_changes_between_members_as_percent_of_their_mean_size": 8.6}, "RPBE against r²SCAN+rVV10": {"on_each_member's_sign": {"agree": 40, "disagree": 0}, "on_each_pair's_order": {"agree": 701, "disagree": 5, "too_close_to_tell": 74}, "mean_difference": -0.032, "mean_absolute_difference_as_percent_of_the_mean_size": 7.2, "mean_absolute_difference_in_changes_between_members_as_percent_of_their_mean_size": 12.6}}}, {"quantity": "the atom's binding energy in the deepest minimum that was found at the opening with the sheet's atoms in their places, from the free atom (positive where it binds), in eV", "methods_and_checks": ["Plane-wave PAW DFT in our DFT code, on a neutral, free-standing sheet. r²SCAN+rVV10 (in TaS₂ and NbS₂, rev-vdW-DF2) relaxed the minima and paths, which the learned potential PET-MAD-S 1.6 proposed, and the other functionals are single points at its structures. The barriers are unchecked, as we found no measured one for a metal's passage through a known opening. Against related measurements, mostly on supported sheets or bulk crystals, r²SCAN+rVV10 missed two of our marks. Taking a top under the free atom's energy plus 0.3 eV as passable, it gave 4 of 5 reported outcomes (3 of them inferred with DFT's help), but not the only one that was blocked, Au at bilayer silica. For K on graphene it gave a binding 46% (0.46 eV) stronger, and a height just over 7% lower, than those on graphite, against marks of 25% and 7%. It met our marks on 6 bond lengths in graphene's holes (1.2% off on average; 4 are EXAFS fits of N-doped carbon powders) and on adatoms' sites and magnetism (5 of 6 right, but not Co's site). The search can miss a lower path or minimum. A second one, with other random starts and twice the effort, moved 5 of 58 random cases' barriers by over 0.1 eV: one down by 0.4 eV (53%), and four up by 8 to 14%. Another learned potential led DFT to a barrier over 0.1 eV lower in 2 of 27 (by 4 to 5%), and to such a deeper minimum in 1 of 28 (by 7% of its binding). Cells about twice as large moved 10 barriers by 0.05 eV on average (1.5% of their mean, but 45% of the smallest), and their binding energies by up to 7%, though the cases that depend most on the k-mesh weren't among them. In 4 cases VASP, on the same structures, differed by up to 0.02 eV in the barrier (at most 8%) and up to 0.13 eV in the binding energy (29% of that one)."], "members": [{"member": "Li", "r²SCAN+rVV10": 5.16, "HSE06+rVV10": 5.15, "rev-vdW-DF2": 5.23, "RPBE": 4.93}, {"member": "Na", "r²SCAN+rVV10": 4.15, "HSE06+rVV10": 4.09, "rev-vdW-DF2": 4.09, "RPBE": 3.78}, {"member": "Mg", "r²SCAN+rVV10": 6.13, "HSE06+rVV10": 6.0, "rev-vdW-DF2": 5.96, "RPBE": 5.56}, {"member": "Al", "r²SCAN+rVV10": 11.13, "HSE06+rVV10": 11.38, "rev-vdW-DF2": 10.78, "RPBE": 10.17}, {"member": "K", "r²SCAN+rVV10": 4.22, "HSE06+rVV10": 4.17, "rev-vdW-DF2": 4.18, "RPBE": 3.76}, {"member": "Ca", "r²SCAN+rVV10": 7.29, "HSE06+rVV10": 7.05, "rev-vdW-DF2": 7.18, "RPBE": 6.64}, {"member": "Sc", "r²SCAN+rVV10": 11.73, "HSE06+rVV10": 11.75, "rev-vdW-DF2": 11.74, "RPBE": 11.04}, {"member": "Ti", "r²SCAN+rVV10": 11.43, "HSE06+rVV10": 11.55, "rev-vdW-DF2": 11.81, "RPBE": 11.07}, {"member": "V", "r²SCAN+rVV10": 10.45, "HSE06+rVV10": 10.46, "rev-vdW-DF2": 10.75, "RPBE": 10.01}, {"member": "Cr", "r²SCAN+rVV10": 9.15, "HSE06+rVV10": 9.04, "rev-vdW-DF2": 9.37, "RPBE": 8.67}, {"member": "Mn", "r²SCAN+rVV10": 8.11, "HSE06+rVV10": 7.72, "rev-vdW-DF2": 8.31, "RPBE": 7.68}, {"member": "Fe", "r²SCAN+rVV10": 8.77, "HSE06+rVV10": 8.46, "rev-vdW-DF2": 8.64, "RPBE": 7.94}, {"member": "Co", "r²SCAN+rVV10": 8.55, "HSE06+rVV10": 7.97, "rev-vdW-DF2": 8.97, "RPBE": 8.03}, {"member": "Ni", "r²SCAN+rVV10": 8.03, "HSE06+rVV10": 7.56, "rev-vdW-DF2": 8.08, "RPBE": 7.3}, {"member": "Cu", "r²SCAN+rVV10": 6.58, "HSE06+rVV10": 6.08, "rev-vdW-DF2": 6.13, "RPBE": 5.5}, {"member": "Zn", "r²SCAN+rVV10": 4.88, "HSE06+rVV10": 4.79, "rev-vdW-DF2": 4.54, "RPBE": 4.01}, {"member": "Ga", "r²SCAN+rVV10": 8.75, "HSE06+rVV10": 9.09, "rev-vdW-DF2": 8.38, "RPBE": 7.73}, {"member": "Sr", "r²SCAN+rVV10": 6.91, "HSE06+rVV10": 6.76, "rev-vdW-DF2": 6.75, "RPBE": 6.22}, {"member": "Y", "r²SCAN+rVV10": 11.51, "HSE06+rVV10": 11.79, "rev-vdW-DF2": 11.53, "RPBE": 10.83}, {"member": "Zr", "r²SCAN+rVV10": 11.89, "HSE06+rVV10": 12.41, "rev-vdW-DF2": 12.22, "RPBE": 11.41}, {"member": "Nb", "r²SCAN+rVV10": 10.73, "HSE06+rVV10": 11.07, "rev-vdW-DF2": 11.16, "RPBE": 10.27}, {"member": "Mo", "r²SCAN+rVV10": 9.26, "HSE06+rVV10": 9.55, "rev-vdW-DF2": 9.77, "RPBE": 8.86}, {"member": "Ru", "r²SCAN+rVV10": 8.83, "HSE06+rVV10": 8.88, "rev-vdW-DF2": 9.39, "RPBE": 8.38}, {"member": "Rh", "r²SCAN+rVV10": 8.48, "HSE06+rVV10": 8.48, "rev-vdW-DF2": 8.99, "RPBE": 7.99}, {"member": "Pd", "r²SCAN+rVV10": 5.91, "HSE06+rVV10": 5.51, "rev-vdW-DF2": 5.83, "RPBE": 4.97}, {"member": "Ag", "r²SCAN+rVV10": 3.8, "HSE06+rVV10": 3.63, "rev-vdW-DF2": 3.71, "RPBE": 3.0}, {"member": "Cd", "r²SCAN+rVV10": 2.9, "HSE06+rVV10": 2.95, "rev-vdW-DF2": 2.73, "RPBE": 2.19}, {"member": "In", "r²SCAN+rVV10": 5.9, "HSE06+rVV10": 6.24, "rev-vdW-DF2": 5.81, "RPBE": 5.18}, {"member": "Sn", "note": "The highest band stopped early, with forces of up to 0.09 eV/Å, though its top had settled.", "r²SCAN+rVV10": 7.55, "HSE06+rVV10": 7.86, "rev-vdW-DF2": 7.51, "RPBE": 6.77}, {"member": "Sb", "note": "The top is a crossing of two electronic states, and not a smooth saddle. Other functionals would put that crossing elsewhere, so their single points there are probably too low.", "r²SCAN+rVV10": 8.17, "HSE06+rVV10": 8.63, "rev-vdW-DF2": 8.39, "RPBE": 7.52}, {"member": "Cs", "r²SCAN+rVV10": 4.29, "HSE06+rVV10": 4.27, "rev-vdW-DF2": 4.23, "RPBE": 3.74}, {"member": "Hf", "r²SCAN+rVV10": 12.72, "HSE06+rVV10": 12.93, "rev-vdW-DF2": 12.5, "RPBE": 11.73}, {"member": "Ta", "r²SCAN+rVV10": 11.85, "HSE06+rVV10": 12.05, "rev-vdW-DF2": 11.76, "RPBE": 10.98}, {"member": "W", "r²SCAN+rVV10": 10.47, "HSE06+rVV10": 10.74, "rev-vdW-DF2": 10.79, "RPBE": 9.85}, {"member": "Re", "r²SCAN+rVV10": 9.07, "HSE06+rVV10": 9.1, "rev-vdW-DF2": 9.2, "RPBE": 8.3}, {"member": "Ir", "r²SCAN+rVV10": 9.24, "HSE06+rVV10": 9.48, "rev-vdW-DF2": 9.65, "RPBE": 8.62}, {"member": "Pt", "r²SCAN+rVV10": 7.12, "HSE06+rVV10": 7.08, "rev-vdW-DF2": 7.26, "RPBE": 6.34}, {"member": "Au", "r²SCAN+rVV10": 3.94, "HSE06+rVV10": 3.84, "rev-vdW-DF2": 3.89, "RPBE": 3.1}, {"member": "Pb", "r²SCAN+rVV10": 6.3, "HSE06+rVV10": 6.42, "rev-vdW-DF2": 6.54, "RPBE": 5.79}, {"member": "Bi", "note": "The program couldn't confirm that the top is a first-order saddle. At the top an electronic state lies 0.05 eV under the one that the band followed. Its energy is given, though the structure isn't that state's own saddle.", "r²SCAN+rVV10": 7.15, "HSE06+rVV10": 7.62, "rev-vdW-DF2": 7.54, "RPBE": 6.69}], "agreement": {"margin": 0.1, "all methods": {"on_each_member's_sign": {"agree": 40, "disagree": 0}, "on_each_pair's_order": {"agree": 730, "disagree": 20, "too_close_to_tell": 30}}, "HSE06+rVV10 against r²SCAN+rVV10": {"on_each_member's_sign": {"agree": 40, "disagree": 0}, "on_each_pair's_order": {"agree": 747, "disagree": 9, "too_close_to_tell": 24}, "mean_difference": 0.0275, "mean_absolute_difference_as_percent_of_the_mean_size": 2.7, "mean_absolute_difference_in_changes_between_members_as_percent_of_their_mean_size": 10.4}, "rev-vdW-DF2 against r²SCAN+rVV10": {"on_each_member's_sign": {"agree": 40, "disagree": 0}, "on_each_pair's_order": {"agree": 746, "disagree": 8, "too_close_to_tell": 26}, "mean_difference": 0.0697, "mean_absolute_difference_as_percent_of_the_mean_size": 2.8, "mean_absolute_difference_in_changes_between_members_as_percent_of_their_mean_size": 10.1}, "RPBE against r²SCAN+rVV10": {"on_each_member's_sign": {"agree": 40, "disagree": 0}, "on_each_pair's_order": {"agree": 747, "disagree": 3, "too_close_to_tell": 30}, "mean_difference": -0.649, "mean_absolute_difference_as_percent_of_the_mean_size": 8.1, "mean_absolute_difference_in_changes_between_members_as_percent_of_their_mean_size": 7.8}}}]}